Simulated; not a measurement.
{"series": "Rh(111) | about 7.5 O atoms per nm² | another conductor", "what_changes": "that conductor, and with it the match of the lattices", "about": "These values are gathered from the members' own records, and the series may have further members that aren't given here. A pair of members is compared in the methods that have both. The methods disagree on it if two put it in opposite orders, each by more than any stated margin, and it's otherwise too close to tell if one is within that margin. Signs are counted likewise. A percentage is null where the mean size is within the margin. Agreement between methods doesn't show that they're right.", "quantities": [{"quantity": "the specific resistance at 300 K, in fΩ m²", "methods_and_checks": ["Landauer transmission at zero bias between perfect leads, by plane-wave DFT, with every method on one structure. The value is 1/G − (1/G₁ + 1/G₂)/2, where G₁ and G₂ are the ballistic conductances of the two leads alone. A join with foreign atoms is in the lowest form that was found with the conductors' faces free to rearrange, and not as a process would leave it. Leads of one conductor are aligned or twinned, so their clean join has no ordinary grain boundary and little or no resistance, whereas two conductors' has its own. Its values can differ twofold between nearly tied forms, or between repeats. This method missed its lab check. On sharp joins of 27 pairs of elemental metals, the main method differed from the resistances measured in cold, mostly sputtered multilayers by a factor of 1.8 on average, with 16 too high, and several off by over threefold. A magnet counted by a quarter of the sum of its two spins' resistances. Without the 4 pairs that mix most in those samples the mean factor was 1.6. Where two pairs' measurements differ by over 75%, it ordered them rightly 83% of the time. Through a layer of h-BN it was many orders of magnitude under the one measurement, whose transferred sheet may not have been in clean contact. We found no usable measurement for a conducting liner, a residue or a compound's join."], "members": [{"member": "Rh(111)", "note": "It has 7.1 per nm². The given form has 1 fewer of the conductor's atoms than two perfect faces. That takes diffusion, so a real interface needn't reach it. From the bottom up, the repeat's layers of atoms around the O are 9 Rh / 9 Rh / 3 O / 8 Rh / 1 O / 9 Rh / 9 Rh, with 2.2, 1.7, 0.7, 1.3, 0.9 and 2.2 Å between their mean heights. The plane there that the fewest bonds between the leads' atoms cross has 63% as many as in the lower crystal, counting a bond as fading from 2.77 to 3.09 Å. Other forms, in r²SCAN: 0.353 (0.07 J/m² higher) and 0.325 (0.13 J/m² higher).", "r²SCAN": 0.295, "PBEsol": 0.287, "LAK": 0.305}, {"member": "Ru(0001)", "note": "It has 7.1 per nm². 9:9 cells of Ru:Rh, with their closest rows 0° apart and strains of up to 0.3%. From the bottom up, the repeat's layers of atoms around the O are 9 Ru / 9 Ru / 1 O / 8 Ru / 3 O / 9 Rh / 9 Rh, with 2.2, 1.0, 1.2, 0.8, 1.7 and 2.2 Å between their mean heights. The plane there that the fewest bonds between the leads' atoms cross has 62% as many as in the lower crystal, counting a bond as fading from 2.77 to 3.09 Å. Other forms, in r²SCAN: 0.582 (0.06 J/m² higher) and 0.633 (0.13 J/m² higher).", "r²SCAN": 0.622, "PBEsol": 0.608, "LAK": 0.642}], "agreement": {"margin": 0.02, "all methods": {"on_each_member's_sign": {"agree": 2, "disagree": 0}, "on_each_pair's_order": {"agree": 1, "disagree": 0}}, "PBEsol against r²SCAN": {"on_each_member's_sign": {"agree": 2, "disagree": 0}, "on_each_pair's_order": {"agree": 1, "disagree": 0}, "mean_difference": -0.011, "mean_absolute_difference_as_percent_of_the_mean_size": 2.4, "mean_absolute_difference_in_changes_between_members_as_percent_of_their_mean_size": 1.8}, "LAK against r²SCAN": {"on_each_member's_sign": {"agree": 2, "disagree": 0}, "on_each_pair's_order": {"agree": 1, "disagree": 0}, "mean_difference": 0.015, "mean_absolute_difference_as_percent_of_the_mean_size": 3.3, "mean_absolute_difference_in_changes_between_members_as_percent_of_their_mean_size": 3.1}}}, {"quantity": "the least work of separation that was found, with the foreign atoms free to take either face, in J/m²", "methods_and_checks": ["Plane-wave DFT, at 0 K, with the other methods as single points. A join with foreign atoms is in the lowest form that was found with the conductors' faces free to rearrange, and not as a process would leave it. Leads of one conductor are aligned or twinned, so their clean join has no ordinary grain boundary and little or no resistance, whereas two conductors' has its own. Its values can differ twofold between nearly tied forms, or between repeats. The work of separation is the least that was found for a cut at the join, with the foreign atoms free to take any place on either face, so a fast crack may need more. The leads' atoms only relax after each such move, though that can rebuild a face. None comes from or goes to the bulk on parting, so the faces keep any vacancies of the join. Works of adhesion missed our lab check, on 12 similar pairs, nearly all with Cu. Clean cells at 0 K differed from the measurements, most of which were made hot, by 99% of their size on average (10 too high)."], "members": [{"member": "Rh(111)", "note": "It has 7.1 per nm². The given form has 1 fewer of the conductor's atoms than two perfect faces. That takes diffusion, so a real interface needn't reach it. From the bottom up, the repeat's layers of atoms around the O are 9 Rh / 9 Rh / 3 O / 8 Rh / 1 O / 9 Rh / 9 Rh, with 2.2, 1.7, 0.7, 1.3, 0.9 and 2.2 Å between their mean heights. The plane there that the fewest bonds between the leads' atoms cross has 63% as many as in the lower crystal, counting a bond as fading from 2.77 to 3.09 Å.", "r²SCAN": 2.35, "PBEsol": 2.51, "RPBE": 1.49}, {"member": "Ru(0001)", "note": "It has 7.1 per nm². 9:9 cells of Ru:Rh, with their closest rows 0° apart and strains of up to 0.3%. From the bottom up, the repeat's layers of atoms around the O are 9 Ru / 9 Ru / 1 O / 8 Ru / 3 O / 9 Rh / 9 Rh, with 2.2, 1.0, 1.2, 0.8, 1.7 and 2.2 Å between their mean heights. The plane there that the fewest bonds between the leads' atoms cross has 62% as many as in the lower crystal, counting a bond as fading from 2.77 to 3.09 Å. On parting, 1 Rh + 1 Ru of the leads moved by over 1 Å (up to 2.9), and the work includes whatever that rebuilding gains.", "r²SCAN": 2.63, "PBEsol": 2.85, "RPBE": 1.81}], "agreement": {"margin": 0.05, "all methods": {"on_each_member's_sign": {"agree": 2, "disagree": 0}, "on_each_pair's_order": {"agree": 1, "disagree": 0}}, "PBEsol against r²SCAN": {"on_each_member's_sign": {"agree": 2, "disagree": 0}, "on_each_pair's_order": {"agree": 1, "disagree": 0}, "mean_difference": 0.19, "mean_absolute_difference_as_percent_of_the_mean_size": 7.6, "mean_absolute_difference_in_changes_between_members_as_percent_of_their_mean_size": 21.4}, "RPBE against r²SCAN": {"on_each_member's_sign": {"agree": 2, "disagree": 0}, "on_each_pair's_order": {"agree": 1, "disagree": 0}, "mean_difference": -0.84, "mean_absolute_difference_as_percent_of_the_mean_size": 33.7, "mean_absolute_difference_in_changes_between_members_as_percent_of_their_mean_size": 14.3}}}]}